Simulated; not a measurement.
{"step": "C2* → 2 C*", "face": "C49-TiSi₂(021)", "about": "Part of a network of reactions for the thermal atomic layer deposition of TiSi2 on itself. The slab was cut from the crystal at rev-vdW-DF2's lattice (a = 3.537, b = 13.585, c = 3.572 Å), and is 8.6 Å thick, with its lowest 56% of atoms held and Si outermost. In rev-vdW-DF2 it had the lowest surface energy, by only 0.1%, of 34 endings of 9 low-index faces that aren't polar, each in its smallest cell, at chemical potentials midway between those of the film's equilibria with its two neighbouring solids. In rev-vdW-DF2's tests of this slab with Cl, CO and an adatom, a finer k-mesh than the energies' moved an energy of adsorption by up to 0.010 eV (0.7%), a wider cell (where the site was the same) by 0.01 eV (0.8%), and more held layers by 0.04 eV (3.3%), where the percentages are of those energies' mean size. By rev-vdW-DF2's static energies this ending would take up more Si even at the film's Si-poor limit, so a lone fragment here binds to a face that would probably be partly covered. The solid TiSi2 of a cycle's reactions is the usual form, against which this one's static energy is -0.015 eV an atom in rev-vdW-DF2. The film is taken to be this form of the crystal, though it may grow in another, or be amorphous.", "method": "Plane-wave PAW DFT in our DFT code. rev-vdW-DF2 made the structures and vibrations, from starts that learned potentials proposed, and r²SCAN+rVV10, optB88-vdW and RPBE are single points on those structures. optB88-vdW is close kin to rev-vdW-DF2, so their agreement shows little, and RPBE has no dispersion, so it binds large fragments too weakly. A star marks what is adsorbed. Each fragment is alone in its cell on a clean face, where a film that grows is crowded and rough. Energies are electronic, with no zero-point energy unless they say so. The slab is Ti30Si60, with its lowest 50 atoms held, in a cell of 1.36 nm² by 22.5 Å, with a dipole correction. Its k-mesh is 2×2 shifted for structures and 3×3 for energies, which are extrapolated from a Gaussian smearing of 0.2 eV. Each energy had a search for lower electronic states. rev-vdW-DF2's also tested for a magnet, and the other methods have spin only where it found one. Wavenumbers are with the slab held still, so by the reduced mass the stretch of a bond to one of its atoms is too low, by up to about half where that atom is much the lighter. Reactants and products are each at their lowest found, and apart, from runs that aren't among those timed here. Atoms count as bonded within 1.22 times the sum of their covalent radii plus 0.1 Å, and hollows of different stacking aren't told apart.", "search": "The learned potential PET-MAD began 18 scans and 40 guesses with the bonds half made, and refined the lowest, which it also tried at 24 other places. Another learned potential climbed from 32 copies of the lowest tops. DFT tried 2 of the lowest paths, and a lower one may exist. Moves between sites and conformers are taken to be faster than the step. One calculator jumped between all these structures, which is the likely cause of any warning on its trajectory's energy.", "known_errors": ["Against 15 barriers of small molecules on Ru, Rh, Ir and NiAl, derived from measurements (three are those of functionals that match molecular beams, one of them RPBE), the mean absolute error was 0.41 eV (46% of the mean size) in rev-vdW-DF2, 0.50 (55%) in r²SCAN+rVV10, 0.35 (39%) in optB88-vdW and 0.16 (18%) in RPBE. On average rev-vdW-DF2 put the 7 from the gas 0.56 eV (77%) too low, the 5 splittings on the surface 0.29 eV (31%) too low and the 3 recombinations 0.28 eV (22%) too high. In rev-vdW-DF2, 29 differences between them of over 0.2 eV (0.87 on average) were 58% off, and 86% had the right sign. So rev-vdW-DF2 missed our pass mark (0.2 eV and 25%, with differences under 50% off and 85% right in sign). RPBE met it. Trends between faces are barely tested. No measured case had a halogen, a precursor or a large ligand, or was on Mo or a silicide.", "No measured case had B, Si, P, a bare cluster or a C–C scission, and the error in an energy of formation grows with each atom.", "A random 162 steps were searched again on PET-MAD alone, about three times as hard and from another seed. In rev-vdW-DF2 its top was over 0.1 eV lower (about 14% of a typical barrier) in 24, and that much higher in 11. Only 10 of the lower ones were converged saddles that lead to the products, and those were at most 0.5 eV lower.", "As a test of the program alone, VASP made r²SCAN+rVV10 single points on the same structures for 1099 steps of smaller fragments without spin. Its barriers differed from our DFT code's by a mean 0.004 eV (0.6% of their mean size), and by at most 0.03."], "outcome": "The top is a saddle that was converged on DFT's forces, with a negative curvature along its mode. DFT relaxations from its two sides gave the structures before and after it. Those could stop at 0.05 eV/Å, so either may be a shelf and no true minimum.", "top_above_the_reactants_eV": {"rev-vdW-DF2": 0.88, "r²SCAN+rVV10": 0.98, "optB88-vdW": 0.83, "RPBE": 1.02, "range": "0.19 eV, 20% of their mean size (0.15 eV without RPBE)"}, "reaction_energy_eV": {"rev-vdW-DF2": -0.84, "r²SCAN+rVV10": -0.97, "optB88-vdW": -0.97, "RPBE": -0.67, "range": "0.30 eV, 35% of their mean size (0.13 eV without RPBE)", "signs": "agree"}, "rates": {"about": "By transition-state theory, at kT/h over the highest in free energy of the top and the two sides, with no tunnelling, diffusion or count of equivalent paths. Where two fragments meet, a constant is per site, and is to be multiplied by both coverages. The adsorbate's atoms vibrate harmonically on a rigid slab, with imaginary modes and those under 50 cm⁻¹ raised to that, which understates the entropy of what is loosely bound.", "°C": [200, 300, 400], "forward": {"rev-vdW-DF2_zero_point_change_to_the_top_eV": -0.06, "rev-vdW-DF2_prefactor_over_the_top_at_300_°C_per_s": "1.4e+13", "log10_rate_constant_per_s": {"rev-vdW-DF2": [4.4, 6.0, 7.1], "r²SCAN+rVV10": [3.3, 5.1, 6.4], "optB88-vdW": [4.9, 6.4, 7.5], "RPBE": [2.9, 4.7, 6.0], "range": [2.0, 1.7, 1.5], "range_without_RPBE": [1.6, 1.3, 1.1]}}, "backward": {"rev-vdW-DF2_zero_point_change_to_the_top_eV": -0.04, "rev-vdW-DF2_prefactor_over_the_top_at_300_°C_per_s": "7.5e+12", "log10_rate_constant_per_s": {"rev-vdW-DF2": [-5.1, -1.9, 0.3], "r²SCAN+rVV10": [-7.5, -3.9, -1.4], "optB88-vdW": [-5.9, -2.6, -0.2], "RPBE": [-4.8, -1.6, 0.5], "range": [2.7, 2.3, 1.9], "range_without_RPBE": [2.4, 2.0, 1.7]}}}, "in_rev-vdW-DF2": {"apart": {"C2*": "C to 2 Si and 1 Ti (×2)", "C*": "C to 2 Si and 2 Ti"}, "along_the_path": {"before": {"eV_against_the_top_on_the_structures_mesh": -0.28, "parting_C1–C2_Å": 1.48, "bonded": "C to 2 Si and 1 Ti; C to 2 Si and 2 Ti"}, "top": {"eV_against_the_top_on_the_structures_mesh": 0.0, "parting_C1–C2_Å": 1.94, "bonded": "C to 2 Si and 2 Ti (×2)"}, "after": {"eV_against_the_top_on_the_structures_mesh": -0.84, "parting_C1–C2_Å": 2.8, "bonded": "C to 2 Si and 2 Ti (×2)"}}, "at_the_top": {"bonds_to_the_slab_Å": {"C1–Si(s)": [1.84, 1.89], "C1–Ti(s)": [2.15, 2.3], "C2–Si(s)": [1.85, 1.88], "C2–Ti(s)": [2.12, 2.3]}, "bader_charge_e": -3.62, "bader_charges_e": {"C1": -1.82, "C2": -1.8}, "work_function_eV": {"clean": 4.95, "with_it": 4.83}, "d_band_centre_of_the_bonded_atoms_when_clean_eV": 1.01, "largest_move_of_a_slab_atom_Å": 0.4, "wavenumbers_cm-1": "336i 333 351 378 733 774", "structure_Å": "C1 0.00 0.00 0.08; C2 0.17 -1.93 0.23; Ti(s) -1.45 1.20 -1.26; Ti(s) 1.17 -1.02 -1.41; Si(s) 1.10 1.46 -0.11; Si(s) -1.52 -1.11 0.27; Ti(s) -0.96 -3.46 -1.07; Si(s) 1.46 -3.25 0.15"}}, "run_times": ["a search for a fragment's poses with the learned potential PET-MAD (92 atoms): 150 s on 16 vCPUs (AMD EPYC).", "a search for a step's saddles with the learned potential PET-MAD (92 atoms): 570 s on 16 vCPUs (Intel Xeon).", "rev-vdW-DF2 search for a saddle and its ends in our DFT code, with the learned potential PET-MAD choosing the steps (92 atoms): 338 s on 16 vCPUs (AMD EPYC).", "rev-vdW-DF2 relaxation of a slab in our DFT code (90 atoms): 52 s on 16 vCPUs (Intel Xeon).", "rev-vdW-DF2 single point on a slab in our DFT code, with a search for lower electronic states, 3 runs (90 to 92 atoms): 19 to 320 s each on 16 vCPUs (AMD EPYC).", "r²SCAN+rVV10 single point on a slab in our DFT code, with a search for lower electronic states, 2 runs (90 to 92 atoms): 180 to 239 s each on 16 vCPUs (Intel Xeon).", "optB88-vdW single point on a slab in our DFT code, with a search for lower electronic states, 2 runs (90 to 92 atoms): 46 to 59 s each on 16 vCPUs (AMD EPYC).", "RPBE single point on a slab in our DFT code, with a search for lower electronic states, 2 runs (90 to 92 atoms): 32 to 59 s each on 16 vCPUs (AMD EPYC, Intel Xeon).", "searches for saddles and their ends with a learned potential, and not DFT (92 atoms): 15 s on one shared H100.", "rev-vdW-DF2 force constants of an adsorbate by finite differences in our DFT code (92 atoms): 630 s on 16 vCPUs (Intel Xeon)."]}